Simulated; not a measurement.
{"formula": "NiPdPt2", "space_group": "R-3m", "property": "plasma frequency and Fermi velocity", "method": {"name": "r²SCAN", "program": "The DFT code and BoltzTraP2 26.3.1", "known_error": "In our tests on 28 metals, its plasma frequencies missed the measured ones by 13% in the median and were mostly too high, most of all in the magnets Fe and FeSn, at 1.7 and 2.6 times the measured."}, "notes": ["BoltzTraP2 interpolated the bands from 338 irreducible k-points. The sums over the Fermi surface are at 300 K, without spin–orbit coupling. The plasma frequency is Drude's, unscreened. All electrons are taken to have one mean free path λ, which isn't calculated. Correlations that make electrons heavier are left out.", "These are the figures of the magnetic order that is given, and can change much with that order.", "The remaining notes are on the crystal's structure and ground state.", "r²SCAN can give a metal moments that are too large, or that the real one lacks, and can choose the wrong order."], "values": {"plasma_frequency_eV": 6.91, "rms_fermi_velocity_1e5_m_per_s": 6.81, "resistivity_times_mean_free_path_1e-16_ohm_m2": 7.55, "lowest_plasma_frequency_eV": 4.43, "highest_plasma_frequency_eV": 7.86, "resistivity_times_mean_free_path_along_best_axis_1e-16_ohm_m2": 5.85, "resistivity_times_mean_free_path_along_worst_axis_1e-16_ohm_m2": 18.0, "spin_polarisation_of_current_percent": -4}, "structure": {"cell": {"a": 2.737, "c": 26.43}, "sites": [["Ni", "3a", 0, 0, 0], ["Pd", "3b", 0, 0, 0.5], ["Pt", "6c", 0, 0, 0.2556]], "relaxed_in": "r²SCAN", "starting_structure": "a calculated one from the Alexandria database"}, "ground_state": {"method": "r²SCAN", "program": "dft", "energy_above_hull_meV_per_atom": 0, "magnetic_order": "ferromagnetic"}, "notes_on_the_results": {"notes": ["The plasma frequency is 7.86 eV in the ab plane and 4.43 along c, with a root mean square of 6.91.", "The resistivity times λ is 5.85 × 10⁻¹⁶ Ω m² in the ab plane and 18.0 along c, with a harmonic mean of 7.55.", "The mean plasma frequency is 4.80 eV for the majority spin and 4.97 eV for the minority spin, which add in squares. In these sums the two spins have 0.21 and 0.36 states per eV and atom, with root-mean-square velocities of 7.82 and 6.15 × 10⁵ m/s. With one relaxation time, the current's spin polarisation is 4%, in favour of the minority spin."]}, "run_times": {"this_property": ["r²SCAN single point with band energies, 3 runs (4 atoms, 3,456 k-points, spin-polarised): from 13 s (bands at 338 k-points) to 17 s (bands at 320 k-points) on 16 vCPUs (AMD EPYC), summing to 46 s.", "BoltzTraP2, band interpolation and Boltzmann transport, 2 runs (4 atoms, 18 bands): 24 s (338 irreducible k-points) and 25 s (160 irreducible k-points) on 4 vCPUs (AMD EPYC).", "Together these used 16 vCPU-minutes."]}}